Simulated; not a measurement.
{"formula": "DyPaN2Se", "space_group": "I4mm", "property": "band gap", "method": {"name": "HSE06, without phonons or spin–orbit coupling, but for the values that name the coupling", "program": "our DFT code", "known_error": "In our three tests on gaps that end in an empty f level, HSE06 without spin–orbit coupling lay 0 to 1.1 eV above the measured optical gap."}, "notes": ["Real 4f levels can lie within the gap, and absorb light below it.", "Coordinates of k are in the reciprocal axes of the conventional cell.", "The remaining notes are on the crystal's structure and ground state.", "Few compounds of Pa have been made, so a missing competing phase is likelier than usual.", "Dy is calculated as trivalent, with its 4f electrons held in the core, so their moment and levels are left out. Its PAW file is pslibrary's, regenerated with an added f projector that was set by agreement with VASP.", "The ground state's values with spin–orbit coupling are our DFT code's without it, plus the changes that VASP finds in r²SCAN, since our DFT code can't add it with our PAW files that hold 4f electrons in the core."], "caution": "The crystal's structure or ground state is in some doubt; see the notes after the results.", "values": {"band_gap_eV": 2.57, "gap_type": "indirect", "valence_top_at": "Γ", "conduction_bottom_at": "zone-boundary point k = (0, 0, 1)", "least_direct_gap_eV": 2.64, "least_direct_gap_at": "Γ", "band_gap_with_spin_orbit_eV": 2.31, "least_direct_gap_with_spin_orbit_eV": 2.4}, "structure": {"cell": {"a": 3.884, "c": 12.131}, "sites": [["Dy", "2a", 0, 0, 0], ["Pa", "2a", 0, 0, 0.3198], ["N", "4b", 0, 0.5, 0.4002], ["Se", "2a", 0, 0, 0.6563]], "relaxed_in": "r²SCAN", "starting_structure": "a calculated one from the Alexandria database"}, "ground_state": {"method": "r²SCAN", "program": "our DFT code", "energy_above_hull_meV_per_atom": 0, "band_gap_eV": 1.92, "band_gap_with_spin_orbit_eV": 1.66, "magnetic_order_without_4f_moments": "none"}, "notes_on_the_results": {"notes": ["The gap with spin–orbit coupling is HSE06's, less the 0.26 eV that the coupling takes from the gap in VASP's r²SCAN on this structure. That is only an estimate, and may be too wide, since VASP's band edges weren't searched for. The least direct gap with it is estimated in the same way. The coupling can't be added in our DFT code, since our PAW files with 4f electrons in the core are only scalar-relativistic.", "The remaining notes are on the crystal's structure and ground state.", "The ground state's band edges weren't searched for again with spin–orbit coupling, so its gap with that may be too wide."]}, "run_times": {"this_property": ["Our DFT code, HSE06 single point with band energies (5 atoms, 147 k-points, bands at 7 k-points): 83 s on 16 vCPUs (Intel Xeon)."]}}